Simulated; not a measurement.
{"material": "ZrO2 with Er on 6.25% of the cation sites and compensating vacancies on 1.56% of the O sites, as a (001) film at -2% biaxial strain", "series": ["ZrO2 with 2 X on cation sites and 1 anion vacancy, in a cell of 32 formula units, as a (001) film at -2% strain: the element X changes", "Fluorite oxides with 2 Er on cation sites and 1 anion vacancy, in a cell of 32 formula units, as a (001) film at -2% strain: the host changes", "ZrO2 with 2 Er on cation sites and 1 anion vacancy, in a cell of 32 formula units, as a (001) film: the strain changes"], "method": "Plane-wave PAW DFT in our DFT code, with static nuclei, in a neutral periodic cell of 32 formula units, Zr30Er2O63. Structures were searched with the learned potential PET-MAD, which also proposed the steps, and relaxed on r²SCAN+rVV10's forces at the k-point (¼, ¼, ¼). Values in r²SCAN, PBEsol and LDA are each relaxed again in that functional, on its own lattice, and HSE06's are single points on the r²SCAN+rVV10 structures. Energies, gaps and charges are taken on four k-points that include Γ, after a search for lower electronic states, which also tries spin in the main method, and in the others if the gap is narrow. A gap is between the last filled and the first empty level there, a defect's included. The smooth cutoff is centred at 570 eV, or 510 eV in HSE06. The film is a bulk cell with no surfaces, whose plane is held at this strain from the same composition's stress-free polar phase (positive is tensile). It can stretch and shear out of that plane. The polar phase's long axis is a, its polar and spacer layers alternate along b, and its polar axis is c. Space groups are those of the pure oxides. The starting state was tested for a plateau by relaxing its atoms further, towards 0.001 eV/Å, and then its cell if they moved, and any fall of over 0.5 meV per formula unit was kept. The reversed states and any minimum on a route weren't tested so. The cations are in one fixed quasi-random arrangement. The 4f shell of Er is held in the core. Coordinations are Hoppe's effective ones, with their weighted bond lengths. The dopants' and vacancies' sites aren't searched again in the reversed state, so it can differ in energy. Uniform reversal is a climbing elastic band on which the rows of anions along c are held in step, as is the ions' net shift along a and b. The atoms are otherwise free. A barrier is its top over the starting state. That top wasn't tested for a second unstable direction, so a lower way may lie beside it. The polarisation is half the charge that a reversal moves along c, by Berry phases. Those phases, and the images' and the reversed state's energies, are at (¼, ¼, ¼). The steepest slope is the field along c at which the band's own path would run downhill throughout. Nothing is relaxed in a field, so it only estimates the intrinsic coercive field. Real films switch by nuclei and moving walls, at lower fields. The free path holds no atoms, and its barrier depends on the cell's size. It was searched with PET-MAD, on which its way between the saddles rests. The other methods have only the saddle that is highest in the main one.", "known_errors": ["The checks against measurements give mean differences, for r²SCAN+rVV10 unless another method is named. Our marks were set beforehand. A value's is in brackets, and changes between compositions or stresses have to be within 50% of their size, with 80% going the right way.", "The polarisation by the tetragonal route, against spontaneous ones inferred from Y-doped HfO2 films: 12% off on 3 values (mark 20%). This met our marks.", "That polarisation, against √3 times the remanent one of (111) HfO2 films with Ce, Y or Zr: 2.1 times as large on 5 values (mark 20%); the changes are 46% off; 2 of 2 go the right way. This missed our marks. A remanent value counts only the part of a film that is polar and switches.", "The steepest slope of a uniform reversal's energy against its polarisation, on the route where it's least, against the coercive fields along c of (111) HfO2 films with Ce, Y or Zr: 7.7 times as large on 5 values (mark 50%). This missed our marks. Films switch by nuclei and moving walls.", "Barriers have no measured values. Other dopants weren't checked, nor the effects of vacancies or strain.", "VASP's r²SCAN+rVV10 differs by 4% on 22 barriers (of 74 meV per formula unit on average).", "In undoped crystals, on 24 barriers (of 106 meV per formula unit on average), the differences from the RPA are 5% for r²SCAN+rVV10, 7% for r²SCAN, 5% for PBEsol, 9% for LDA and 12% for HSE06.", "The free path is searched twice, the second time harder, and the lower sound one is kept. ", "Our DFT code warns that the Berry phases' mesh is coarse, but 2×2×4 k-points changed 15 polarisations by 0.3% at most.", "Another quasi-random arrangement of the dopants changed 48 uniform barriers by 11% on average, and 37 meV per formula unit at most."], "starting_state": {"r²SCAN+rVV10": {"a_b_c_A": [5.173, 4.974, 5.18], "angles_deg": [89.7, 89.9, 90.0], "volume_per_cation_site_A3": 33.32, "by_element": {"Er": {"coordination": 6.4, "bond_A": 2.234, "bader_charge_e": 2.19}, "Zr": {"coordination": 6.7, "bond_A": 2.129, "bader_charge_e": 2.68}, "O": {"coordination": 3.4, "bond_A": 2.131, "bader_charge_e": -1.35}}, "mean_anion_shifts_from_fluorite_A": {"tetragonal_along_a": 0.332, "polar_along_c": 0.283, "antipolar_along_c": 0.278}, "mean_stress_in_the_plane_GPa": -9.4}, "gap_eV": {"r²SCAN+rVV10": 3.73, "HSE06": 4.84}}, "uniform_reversal": {"by the tetragonal structure": {"motion": "The threefold oxygens go back through their fluorite sites, and the same layers end polar.", "barrier_meV_per_formula_unit": {"r²SCAN+rVV10": 31.5, "r²SCAN": 31.8, "HSE06": 30.1}, "polarisation_uC_per_cm2": {"r²SCAN+rVV10": 54.0, "r²SCAN": 52.7, "PBEsol": 54.4, "LDA": 54.4}, "steepest_slope_as_a_field_there_and_back_MV_per_cm": {"r²SCAN+rVV10": [7.8, 7.2], "r²SCAN": [7.6, 5.9], "PBEsol": [7.6, 6.9], "LDA": [10.0, 9.7]}, "reversed_state's_energy_meV_per_formula_unit": {"r²SCAN+rVV10": 14.5, "r²SCAN": 14.3, "PBEsol": 13.5, "LDA": 12.9}, "r²SCAN+rVV10": {"tetragonal_minimum": "yes", "note": "A structure on the way lies below both polar states, so they're only metastable against it.", "anions'_mean_travel_against_the_cations_A": 0.558, "effective_charge_of_an_anion_over_that_travel_e": -2.05, "images": {"charge_switched_uC_per_cm2": [0.0, 6.9, 14.5, 24.0, 31.7, 41.3, 53.0, 65.5, 76.2, 86.1, 93.7, 101.1, 108.0], "energy_meV_per_formula_unit": [0.0, 5.5, 17.1, 24.5, 20.1, 6.6, -3.5, 7.5, 24.4, 31.4, 27.4, 19.0, 14.5], "largest_force_left_eV_per_A": 0.04}}, "top": {"r²SCAN+rVV10": {"a_b_c_A": [5.173, 4.974, 5.176], "angles_deg": [90.7, 90.1, 90.0], "volume_per_cation_site_A3": 33.29, "by_element": {"Er": {"coordination": 6.7, "bond_A": 2.239, "bader_charge_e": 2.2}, "Zr": {"coordination": 6.5, "bond_A": 2.128, "bader_charge_e": 2.69}, "O": {"coordination": 3.4, "bond_A": 2.133, "bader_charge_e": -1.35}}, "mean_anion_shifts_from_fluorite_A": {"tetragonal_along_a": 0.276, "polar_along_c": -0.153, "antipolar_along_c": -0.126}, "mean_stress_in_the_plane_GPa": -9.6}, "gap_eV": {"r²SCAN+rVV10": 4.08, "HSE06": 5.18}}}, "with the layers changing roles": {"motion": "The spacer layers turn polar as the polar ones turn into spacers. Halfway is the Pbcn structure, or the tetragonal one where the antipolar shift vanishes.", "barrier_meV_per_formula_unit": {"r²SCAN+rVV10": 37.2, "r²SCAN": 36.9, "PBEsol": 34.8, "HSE06": 34.9}, "polarisation_uC_per_cm2": {"r²SCAN+rVV10": 53.6, "r²SCAN": 52.2, "PBEsol": 53.9, "LDA": 54.0}, "steepest_slope_as_a_field_there_and_back_MV_per_cm": {"r²SCAN+rVV10": [8.3, 6.2], "r²SCAN": [7.5, 5.5], "PBEsol": [7.9, 6.0], "LDA": [10.9, 8.9]}, "reversed_state's_energy_meV_per_formula_unit": {"r²SCAN+rVV10": 20.9, "r²SCAN": 20.6, "PBEsol": 20.8, "LDA": 21.2}, "antipolar_shift_near_halfway_A": {"r²SCAN+rVV10": 0.01, "r²SCAN": 0.01, "PBEsol": 0.01, "LDA": 0.01}, "r²SCAN+rVV10": {"anions'_mean_travel_against_the_cations_A": 0.553, "effective_charge_of_an_anion_over_that_travel_e": -2.05, "images": {"charge_switched_uC_per_cm2": [0.0, 11.0, 21.5, 31.6, 41.0, 48.5, 53.8, 59.8, 67.1, 76.2, 86.6, 96.5, 107.3], "energy_meV_per_formula_unit": [0.0, 11.5, 24.4, 22.4, 11.2, 3.2, 1.3, 4.1, 14.0, 29.2, 37.2, 30.3, 20.9], "largest_force_left_eV_per_A": 0.03}}, "top": {"r²SCAN+rVV10": {"a_b_c_A": [5.173, 4.974, 5.176], "angles_deg": [90.3, 90.5, 90.0], "volume_per_cation_site_A3": 33.29, "by_element": {"Er": {"coordination": 6.7, "bond_A": 2.241, "bader_charge_e": 2.2}, "Zr": {"coordination": 6.5, "bond_A": 2.126, "bader_charge_e": 2.69}, "O": {"coordination": 3.3, "bond_A": 2.131, "bader_charge_e": -1.35}}, "mean_anion_shifts_from_fluorite_A": {"tetragonal_along_a": 0.28, "polar_along_c": -0.155, "antipolar_along_c": 0.138}, "mean_stress_in_the_plane_GPa": -10.0}, "gap_eV": {"r²SCAN+rVV10": 3.99, "HSE06": 5.1}}}, "across the cation planes": {"motion": "The threefold oxygens go on through a plane of cations, by the Pbcm structure. That moves charge the opposite way to the other two routes.", "barrier_meV_per_formula_unit": {"r²SCAN+rVV10": 120.7, "r²SCAN": 131.3, "PBEsol": 121.6, "LDA": 121.4, "HSE06": 149.2}, "polarisation_uC_per_cm2": {"r²SCAN+rVV10": 65.5, "r²SCAN": 66.2, "PBEsol": 65.8, "LDA": 67.5}, "steepest_slope_as_a_field_there_and_back_MV_per_cm": {"r²SCAN+rVV10": [17.2, 15.3], "r²SCAN": [18.0, 16.5], "PBEsol": [17.3, 16.3], "LDA": [18.5, 17.4]}, "reversed_state's_energy_meV_per_formula_unit": {"r²SCAN+rVV10": 1.8, "PBEsol": 1.8}, "r²SCAN+rVV10": {"anions'_mean_travel_against_the_cations_A": 0.707, "effective_charge_of_an_anion_over_that_travel_e": -1.96, "images": {"charge_switched_uC_per_cm2": [0.0, 8.3, 20.5, 36.5, 55.2, 69.5, 77.2, 100.4, 113.4, 122.9, 130.9], "energy_meV_per_formula_unit": [0.0, 7.5, 39.5, 94.2, 120.3, 110.5, 111.4, 73.7, 32.5, 8.8, 1.8], "largest_force_left_eV_per_A": 0.07}}, "top": {"r²SCAN+rVV10": {"a_b_c_A": [5.173, 4.974, 5.129], "volume_per_cation_site_A3": 32.99, "by_element": {"Er": {"coordination": 6.1, "bond_A": 2.234, "bader_charge_e": 2.18}, "Zr": {"coordination": 6.2, "bond_A": 2.121, "bader_charge_e": 2.67}, "O": {"coordination": 3.1, "bond_A": 2.116, "bader_charge_e": -1.34}}, "mean_anion_shifts_from_fluorite_A": {"tetragonal_along_a": 0.381, "polar_along_c": 0.579, "antipolar_along_c": 0.585}, "mean_stress_in_the_plane_GPa": -5.7}, "gap_eV": {"r²SCAN+rVV10": 3.32, "HSE06": 4.43}}}}, "easiest_uniform_route": {"r²SCAN+rVV10": "by the tetragonal structure", "r²SCAN": "by the tetragonal structure", "LDA": "by the tetragonal structure", "HSE06": "by the tetragonal structure"}, "lowest_free_path_found": {"search": "PET-MAD relaxed 14 paths, towards 3 reversed states. The one that was kept, by its r²SCAN+rVV10 top, began as the route by the tetragonal structure, taken as a moving front. It has 2 high summits in PET-MAD, of which r²SCAN+rVV10 refined 1.", "barrier_meV_per_formula_unit": {"r²SCAN+rVV10": 25.0, "r²SCAN": 26.0, "PBEsol": 23.2, "LDA": 16.8, "HSE06": 24.6}, "r²SCAN+rVV10": {"barrier_eV_per_cell": 0.8, "barrier_over_the_lowest_uniform_one": 0.79, "rows_of_oxygen_at_the_top": {"under a fifth of the way": 0, "on their way": 4, "over four fifths of the way": 4}}, "top": {"r²SCAN+rVV10": {"a_b_c_A": [5.173, 4.974, 5.176], "angles_deg": [91.2, 90.0, 90.0], "volume_per_cation_site_A3": 33.29, "by_element": {"Er": {"coordination": 6.8, "bond_A": 2.249, "bader_charge_e": 2.2}, "Zr": {"coordination": 6.6, "bond_A": 2.13, "bader_charge_e": 2.69}, "O": {"coordination": 3.4, "bond_A": 2.136, "bader_charge_e": -1.35}}, "mean_anion_shifts_from_fluorite_A": {"tetragonal_along_a": 0.278, "polar_along_c": -0.162, "antipolar_along_c": -0.134}, "mean_stress_in_the_plane_GPa": -9.2}, "gap_eV": {"r²SCAN+rVV10": 4.16, "HSE06": 5.26}}}, "changes": {"from": "ZrO2 with Er on 6.25% of the cation sites and compensating vacancies on 1.56% of the O sites, as a (001) film at 0% biaxial strain", "the barrier to uniform reversal by the tetragonal structure, in meV per formula unit": {"r²SCAN+rVV10": -0.1, "r²SCAN": 0.3, "HSE06": -1.4, "methods_agree_on_the_sign": "too close to tell"}, "the barrier to uniform reversal with the layers changing roles, in meV per formula unit": {"r²SCAN+rVV10": 2.8, "r²SCAN": 3.9, "PBEsol": 0.8, "HSE06": 2.0, "methods_agree_on_the_sign": "too close to tell"}, "the barrier to uniform reversal across the cation planes, in meV per formula unit": {"r²SCAN+rVV10": -15.4, "r²SCAN": -16.9, "PBEsol": -18.1, "LDA": -16.1, "HSE06": -19.0, "methods_agree_on_the_sign": "yes"}, "the barrier on the lowest free path found, in meV per formula unit": {"r²SCAN+rVV10": -2.8, "r²SCAN": -2.0, "PBEsol": -4.5, "LDA": -6.8, "HSE06": -3.5, "methods_agree_on_the_sign": "too close to tell"}, "the polarisation that reverses by the tetragonal structure, in μC/cm²": {"r²SCAN+rVV10": 5.7, "r²SCAN": 6.2, "PBEsol": 5.3, "LDA": 3.7, "methods_agree_on_the_sign": "yes"}, "the polarisation that reverses across the cation planes, in μC/cm²": {"r²SCAN+rVV10": -1.0, "r²SCAN": -1.6, "PBEsol": -0.6, "LDA": 0.9, "methods_agree_on_the_sign": "no"}}, "r²SCAN+rVV10_structure_at_the_top_by_the_tetragonal_structure": {"cell_A": [[10.347, 0.0, 0.0], [0.0, 9.947, 0.0], [-0.014, -0.13, 10.351]], "fractional_positions": {"Er": "0.9896 0.0070 0.0272; 0.2504 0.5078 0.2812", "Zr": "0.9882 0.0079 0.5313; 0.0163 0.2444 0.2801; 0.0049 0.2505 0.7783; 0.9940 0.5085 0.0304; 0.9904 0.5043 0.5259; 0.0129 0.7517 0.2754; 0.0090 0.7455 0.7788; 0.2568 0.0033 0.2756; 0.2565 0.0021 0.7745; 0.2356 0.2377 0.0133; 0.2372 0.2436 0.5314; 0.2575 0.5077 0.7803; 0.2418 0.7483 0.0270; 0.2376 0.7417 0.5297; 0.4920 0.0056 0.0268; 0.4873 0.0059 0.5281; 0.5133 0.2403 0.2850; 0.5037 0.2495 0.7801; 0.5102 0.5109 0.0153; 0.4893 0.5070 0.5257; 0.5102 0.7417 0.2766; 0.5078 0.7507 0.7743; 0.7646 0.0090 0.2837; 0.7570 0.0090 0.7788; 0.7357 0.2459 0.0338; 0.7375 0.2443 0.5332; 0.7625 0.5062 0.2792; 0.7616 0.5102 0.7781; 0.7421 0.7524 0.0296; 0.7394 0.7454 0.5262", "O": "0.1431 0.1224 0.1506; 0.1095 0.1077 0.3982; 0.1375 0.1111 0.6486; 0.1140 0.1221 0.8950; 0.1132 0.3698 0.1316; 0.1588 0.3535 0.3899; 0.0808 0.3557 0.6271; 0.1577 0.3629 0.8758; 0.1390 0.6228 0.1414; 0.1056 0.6186 0.4022; 0.1404 0.6092 0.6500; 0.1112 0.6155 0.8979; 0.0984 0.8639 0.1365; 0.1748 0.8544 0.3756; 0.0811 0.8546 0.6237; 0.1619 0.8592 0.8770; 0.3879 0.1572 0.1446; 0.3593 0.1370 0.4026; 0.3882 0.1353 0.6537; 0.3583 0.1279 0.8974; 0.4174 0.3928 0.3684; 0.3365 0.3898 0.6321; 0.3978 0.3789 0.9053; 0.3947 0.6140 0.1467; 0.3661 0.6451 0.4078; 0.3892 0.6340 0.6542; 0.3649 0.6336 0.9001; 0.3395 0.8976 0.1209; 0.4239 0.9016 0.3636; 0.3343 0.8922 0.6217; 0.4109 0.8911 0.8734; 0.6379 0.1087 0.1521; 0.6136 0.1088 0.4052; 0.6350 0.1158 0.6539; 0.6047 0.1246 0.9021; 0.5733 0.3580 0.1294; 0.6713 0.3517 0.3744; 0.5814 0.3577 0.6284; 0.6544 0.3733 0.8850; 0.6487 0.6131 0.1446; 0.6098 0.6073 0.3951; 0.6401 0.6128 0.6454; 0.6144 0.6246 0.8925; 0.5787 0.8504 0.1202; 0.6701 0.8499 0.3684; 0.5819 0.8572 0.6236; 0.6590 0.8698 0.8826; 0.8831 0.1472 0.1584; 0.8634 0.1422 0.4066; 0.8870 0.1401 0.6529; 0.8526 0.1462 0.8994; 0.8376 0.3981 0.1183; 0.9189 0.3994 0.3665; 0.8327 0.3967 0.6233; 0.9131 0.4004 0.8722; 0.8946 0.6378 0.1531; 0.8588 0.6381 0.4028; 0.8897 0.6394 0.6516; 0.8618 0.6405 0.9038; 0.8343 0.8922 0.1314; 0.9206 0.8996 0.3725; 0.8265 0.9025 0.6142; 0.9083 0.8951 0.8601"}}, "run_times": ["tighter r²SCAN+rVV10 relaxations of the phases in our DFT code, 6 runs (95 atoms): 51 to 155 s each on 8 vCPUs (AMD EPYC 9755, Intel Xeon).", "one route's r²SCAN+rVV10 relaxations and elastic bands in our DFT code, with starts and steps from PET-MAD, 3 runs (95 atoms): 798 to 1,077 s each on 8 vCPUs (AMD EPYC 9755).", "a search for paths with PET-MAD, and its r²SCAN+rVV10 saddles in our DFT code, 2 runs (95 atoms): 968 to 1,683 s each on 16 vCPUs (AMD EPYC 9755, Intel Xeon 6975P-C).", "r²SCAN+rVV10 single points in our DFT code, with a search for lower electronic states and Bader charges (95 atoms): 1,344 s on 8 vCPUs (AMD EPYC 9755).", "the phases, bands and saddle relaxed again in r²SCAN, in our DFT code, with steps from PET-MAD (95 atoms): 1,646 s on 8 vCPUs (AMD EPYC 9755).", "tighter r²SCAN relaxations of the phases in our DFT code (95 atoms): 306 s on 8 vCPUs (AMD EPYC 9755).", "r²SCAN single points in our DFT code, with a search for lower electronic states (95 atoms): 691 s on 8 vCPUs (AMD EPYC 9755).", "the phases, bands and saddle relaxed again in PBEsol, in our DFT code, with steps from PET-MAD (95 atoms): 2,114 s on 8 vCPUs (AMD EPYC 9755).", "tighter PBEsol relaxations of the phases in our DFT code (95 atoms): 188 s on 8 vCPUs (AMD EPYC 9755).", "PBEsol single points in our DFT code, with a search for lower electronic states (95 atoms): 554 s on 8 vCPUs (AMD EPYC 9755).", "the phases, bands and saddle relaxed again in LDA, in our DFT code, with steps from PET-MAD (95 atoms): 1,511 s on 8 vCPUs (AMD EPYC 9755).", "tighter LDA relaxations of the phases in our DFT code (95 atoms): 248 s on 8 vCPUs (AMD EPYC 9755).", "LDA single points in our DFT code, with a search for lower electronic states (95 atoms): 535 s on 8 vCPUs (AMD EPYC 9755).", "HSE06 single points in our DFT code, with a search for lower electronic states (95 atoms): 60 s on one H100.", "r²SCAN+rVV10 single points in our DFT code, with a search for lower electronic states and Berry phases (95 atoms): 2,170 s on 8 vCPUs (AMD EPYC 9755).", "r²SCAN single points in our DFT code, with a search for lower electronic states and Berry phases (95 atoms): 1,758 s on 8 vCPUs (AMD EPYC 9755).", "PBEsol single points in our DFT code, with a search for lower electronic states and Berry phases (95 atoms): 1,202 s on 8 vCPUs (AMD EPYC 9755).", "LDA single points in our DFT code, with a search for lower electronic states and Berry phases (95 atoms): 959 s on 8 vCPUs (AMD EPYC 9755)."]}